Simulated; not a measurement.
{"formula": "Sc6PtBi2", "space_group": "P-62m", "property": "orbital make-up of the electronic states", "method": {"name": "r²SCAN, with Löwdin's projections of the states", "program": "our DFT code", "known_error": "In our tests on 61 crystals, our DFT code and VASP agreed within 0.05 eV on a centre and 1 point on a share nine times in ten, but another choice of orbitals often changes a share by 10 to 60% of itself, and typically moves a centre by 0.1 eV, or by 0.3 for an early metal's d and 0.7 for a metal's p."}, "notes": ["Our DFT code projects the states on free atoms' orbitals, made orthogonal by Löwdin's method, and our own script averages over energy, so counts and shares are approximate.", "A shell's centre is the mean energy of the middle 80% of its filled states, over all its element's atoms, and its marks are the means around their 10% and 90% points. Its count includes its share of the bonds, so a formally empty shell has one too.", "Energies are from the Fermi level, and states are counted down to −12 eV, or −17 for Sc 3d, Bi 6s and Bi 6p. A shell may have gaps between its marks, so its centre is a mean and needn't be a level. Weight in a distant band can pull a mark far out, and the centre too.", "Densities of states are of both spins, and are converged to about 5%, except beside narrow peaks and in dips. Those at the Fermi level are averaged over about 0.1 eV, so beside a steep edge they take in its tail.", "The rest of the states lies in shells that aren't named, such as most elements' outer s, or in no orbital, as between the atoms. Most metals' empty p shells aren't projected on, so their neighbours' counts and shares take in part of that weight.", "The d shell of Sc is wide enough to take in part of the neighbours' states, so its weight in the filled states and at the Fermi level can be too high.", "These states are calculated without spin–orbit coupling, which would split Bi 6p and Pt 5d.", "The remaining notes are on the crystal's structure and ground state.", "r²SCAN can give a metal moments that are too large, or that the real one lacks, and can choose the wrong order."], "values": {"filled_shells": {"Sc 3d": {"electrons_per_atom": 1.9, "centre_eV": -1.74, "lower_mark_eV": -4.4, "upper_mark_eV": -0.2}, "Pt 5d": {"electrons_per_atom": 8.9, "centre_eV": -3.96, "lower_mark_eV": -4.5, "upper_mark_eV": -3.4}, "Bi 6s": {"electrons_per_atom": 1.7, "centre_eV": -11.7, "lower_mark_eV": -12.1, "upper_mark_eV": -10.0}, "Bi 6p": {"electrons_per_atom": 4.0, "centre_eV": -3.34, "lower_mark_eV": -4.8, "upper_mark_eV": -1.5}}, "states_at_the_fermi_level_per_eV_per_atom": 0.67, "mean_states_per_eV_per_atom_in_ranges_from_the_fermi_level": {"−1.5 to 0 eV": 0.71, "−0.3 to 0 eV": 0.58, "0 to 0.3 eV": 0.96, "0 to 1.5 eV": 1.11}, "shares_at_the_fermi_level_percent": {"Sc 3d": 85, "Pt 5d": 2, "Bi 6p": 2, "the rest": 11}, "states_at_the_fermi_level_per_eV_per_atom_of_its_element": {"Sc 3d": 0.85, "Pt 5d": 0.15, "Bi 6s": 0.008, "Bi 6p": 0.055}}, "structure": {"cell": {"a": 7.825, "c": 3.982}, "sites": [["Sc", "3f", 0.3911, 0, 0], ["Sc", "3g", 0.7619, 0, 0.5], ["Pt", "1a", 0, 0, 0], ["Bi", "2d", "1/3", "2/3", 0.5]], "relaxed_in": "r²SCAN", "starting_structure": "a calculated one from the Alexandria database"}, "ground_state": {"method": "r²SCAN", "program": "our DFT code", "energy_above_hull_meV_per_atom": 14, "magnetic_order": "ferromagnetic"}, "notes_on_the_results": {"notes": ["Within 1.5 eV of the Fermi level the density of states, per eV and atom and averaged over about 0.1 eV, is highest (1.37) at +1.40 eV. Within 1.5 eV of the Fermi level it is lowest (0.51) at −0.25 eV."]}, "run_times": {"this_property": ["Our DFT code, r²SCAN single point with density of states (9 atoms, 324 k-points, 1,700-point k-mesh for the density of states, spin-polarised): 74 s on 16 vCPUs (AMD EPYC)."]}}